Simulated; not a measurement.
{"formula": "Zn2Ti3O8", "space_group": "P4_332", "property": "a calculation that gave no result", "of": {"calculation": "a search for hops corrected in HSE06", "settings": {"ion": "Zn", "by": "vacancy", "directions": 1}}, "method": {"name": "a search for hops corrected in HSE06, for the crystal as relaxed in r²SCAN", "program": "dft"}, "notes": ["The remaining notes are on the crystal's structure and ground state.", "In a wide-gap oxide of Ti, V, Nb, Ta, Mo or W, the gap in r²SCAN is typically 0 to 15% below the measured edge of absorption, by our tests."], "caution": "The crystal's structure or ground state is in some doubt; see the notes after the results.", "structure": {"cell": {"a": 8.375}, "sites": [["Zn", "8c", 0.2565, 0.2565, 0.2565], ["Ti", "12d", 0.125, 0.3628, 0.8872], ["O", "8c", 0.3916, 0.3916, 0.3916], ["O", "24e", 0.1071, 0.1397, 0.3911]], "relaxed_in": "r²SCAN", "starting_structure": "a calculated one from the Open Quantum Materials Database"}, "ground_state": {"method": "r²SCAN", "program": "dft", "energy_above_hull_meV_per_atom": 0, "magnetic_order": "none"}, "notes_on_the_results": {"notes": ["No barrier is given for Zn by vacancies, since HSE06's saddle wasn't reached in 10 steps. The search ran in the learned potential PET-MAD, in a supercell of 52 atoms that repeats every 8.4 Å, with the crystal's lattice held. The vacancy is made by removing Zn²⁺, against a uniform background charge. The lattice is r²SCAN's, and HSE06's own could give another barrier. r²SCAN by the DFT code ran first, and put the saddle that seems to limit the path at 0.56 eV, with no correction for the cell's size. That isn't HSE06's value. Energies are counted from the vacancy's lowest form, and the potential's values, with the same correction for the cell's size, are in brackets. Those values and all of the potential's other figures below come from structures that the potential relaxed and DFT didn't. The hop calculated in HSE06 is one of 3.56 Å along ⟨111⟩, with its saddle at 0.56 eV (0.49). DFT's steps broke off before they had settled the saddle at 0.56 eV, so that energy is only the last step's, and is no result. The potential's own energies, on structures that it relaxed and DFT didn't, give 0.49 eV. Taken as they stand, DFT's give a path in all three directions at 0.56 eV, which includes −0.01 eV for the cell's size, from structures that the potential relaxed and DFT didn't. That figure comes from a run that broke down, so it is no result. In the supercell the potential has 0.50 eV for the saddle that limits its own easiest path, and on the same structures, with no atom moved, a second potential, PET-OMat, has 0.55 eV.", "The remaining notes are on the crystal's structure and ground state.", "Learned potentials relaxed some other structures of this formula and put them higher, and DFT didn't calculate them, so one may still be lower."]}, "run_times": {"this_calculation": ["HSE06 single point, 14 runs: from 19 s to 38 s (both of those: 51 atoms, 1 k-point, charged cell) on 16 vCPUs, summing to 5.3 min.", "r²SCAN single point, 5 runs: from 10 s to 15 s (both of those: 51 atoms, 1 k-point, charged cell) on 4 vCPUs (AMD EPYC), summing to 66 s.", "The learned potential PET-MAD, relaxations and nudged elastic bands for a vacancy's hops, then single points of the smaller cell in PET-OMat (51 atoms, at least 2 paths, minima and saddles relaxed again with 207 atoms): 3.1 min on 16 vCPUs (AMD EPYC).", "The learned potential PET-MAD, finite-difference Hessian to precondition DFT's steps, 2 runs (51 atoms): 62 to 64 s each on 4 vCPUs (AMD EPYC).", "Together these used 2.5 vCPU-hours."]}}